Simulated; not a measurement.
{"formula": "FeAl2O4", "space_group": "Fd-3m", "property": "the elastic constants, and the bulk, shear and Young's moduli", "method": {"name": "small strains, starting from the crystal as relaxed in optB86b-vdW", "program": "VASP 6.6.1", "run_in": "optB86b-vdW", "as_run": ["VASP strained the relaxed crystal, in optB86b-vdW."], "in_general": "The cell is strained slightly along each independent direction, its atoms are relaxed, and the elastic constants are read from the stresses, in the ground state's own method and magnetic order. The moduli are Hill's means for a dense polycrystal at 0 K. They say how a perfect crystal gives at first, and nothing of when it yields or breaks. Our DFT code, VASP or ABINIT gives the forces and stresses, and our own scripts fit the constants to them. Outside our DFT code they also relax the atoms, and they correct VASP's stress for its cutoff.", "caveats": ["The ground state's runs didn't search the filling of the open d or f shell, so a state of lower energy, perhaps with a gap, may have been missed."]}, "notes": ["VASP strained the relaxed crystal, in optB86b-vdW."], "caution": "Some of these results are doubtful; see the notes after them.", "values": {"bulk_modulus_in_GPa": 194, "shear_modulus_in_GPa": 67, "Young's_modulus_in_GPa": 179}, "structure": {"origin_choice": 2, "cell": {"a": 8.167}, "sites": [["Fe", "8a", 0.125, 0.125, 0.125], ["Al", "16d", 0.5, 0.5, 0.5], ["O", "32e", 0.2648, 0.2648, 0.2648]], "relaxed_in": "optB86b-vdW", "starting_structure": "a calculated one from the Materials Project"}, "notes_on_the_results": {"notes": ["Elastic constants in GPa (atoms relaxed under strains of about 2%): C₁₁ = 238, C₁₂ = 171, C₄₄ = 106.", "A polycrystal, by Hill's mean: bulk modulus 194 GPa, shear modulus 66.6 GPa, Young's modulus 179 GPa, Poisson's ratio 0.35. The crystal is so anisotropic that the mean is only a rough guide, since Reuss's and Voigt's bounds put the shear modulus between 56.5 and 76.8 GPa."]}, "run_times": {"this_calculation": ["The learned potential PET-OMat, finite-difference Hessian to precondition DFT's relaxation, 3 runs (14 atoms): 12 to 15 s each on 4 vCPUs (Intel Xeon), summing to 39 s.", "VASP, optB86b-vdW relaxation in a fixed cell for the elastic constants, 3 runs (14 atoms, 10×10×10 k-mesh, spin-polarised): from 7.8 min (2 steps) to 54 min (4 steps) on 16 vCPUs (AMD EPYC), summing to 1.9 h.", "Together these used 31 vCPU-hours."]}}